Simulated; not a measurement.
{"formula": "Sc2Mn2C3", "space_group": "C2/m", "property": "magnetic moments under pressure", "method": {"name": "r²SCAN, from cells of slightly less and more volume with the shape and atoms relaxed, at 0 K", "program": "dft", "known_error": "In our tests of r²SCAN on three strongly magnetic metals, the net moment's fall with pressure was within 12% of the measured one in two of them, but three times too small in YFe₂, and in 29 crystals whose d ln m/d ln V was 1 or more, another meta-GGA found no magnetic order in half, and typically differed by a factor of two in the rest."}, "notes": ["The remaining notes are on the crystal's structure and ground state.", "r²SCAN can give a metal moments that are too large, or that the real one lacks, and can choose the wrong order."], "structure": {"cell": {"a": 10.221, "b": 3.211, "c": 5.271, "beta": 108.16}, "sites": [["Sc", "4i", 0.3869, 0, 0.6886], ["Mn", "4i", 0.1518, 0, 0.8775], ["C", "2a", 0, 0, 0], ["C", "4i", 0.2801, 0, 0.2465]], "relaxed_in": "r²SCAN", "starting_structure": "a calculated one, made by putting other elements into a structure from the Materials Project or the Crystallography Open Database and relaxing it with the learned potential PET-OMat"}, "values": {"log_moment_slope_with_log_volume": 2.58, "hydrostatic_bulk_modulus_GPa": 152}, "ground_state": {"method": "r²SCAN", "program": "dft", "energy_above_hull_meV_per_atom": 37, "magnetic_order": "antiferromagnetic"}, "notes_on_the_results": {"notes": ["With 2% less and more volume (steps of 0.02 in ln V), and the shape and atoms relaxed, in the same magnetic order, the pressure changes by +3.16 and −2.90 GPa, which is a bulk modulus of 152 GPa. Each 1% of volume changes a by 0.41%, b by 0.33% and c by 0.31%, and the angles too.", "The integral of the spin density's size, which is 0.66 μB per atom, changes by −5.20% when squeezed and by +5.11% when stretched, so d ln m/d ln V is 2.58."]}, "run_times": {"this_property": ["r²SCAN relaxation in a fixed cell, 7 runs (7 atoms, 1,125 k-points, spin-polarised): from 26 s (2 steps) to 59 s (4 steps) on 16 vCPUs, summing to 5.0 min."]}}